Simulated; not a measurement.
{"guest": "Br", "face": "ScSi(010)", "about": "Br in place of Si, from the face inwards. That bears on whether it gathers at the face of a growing film of ScSi, or is buried in it. The face was cut from the crystal with a = 3.98, b = 9.87, c = 3.66 Å, with Sc outermost.", "method": "Plane-wave PAW DFT in VASP 6.6.1, with its usual datasets at 450 eV. rev-vdW-DF2 made the structures, from the proposals of the learned potential PET-MAD. RPBE, BEEF-vdW and r²SCAN+rVV10 are single points on those, with all lengths scaled to each one's own lattice. The face is an ideal one, in a small cell with no other defect, and energies are electronic unless they say otherwise. The slab is Sc24Si24, 12.5 Å thick with its lowest 16 atoms held, in a cell of 0.58 nm² by 26.1 Å. Its k-mesh is 3×3 for structures and 4×4 shifted for energies, which are extrapolated from a Gaussian smearing of 0.2 eV, and have a dipole correction. The slab's runs have no spin, and each state was tested for a magnet from one start in rev-vdW-DF2. Against rev-vdW-DF2's, lengths are +1.2% in RPBE, +0.1% in BEEF-vdW, +0.2% in r²SCAN+rVV10. The guest is counted from HBr less ½ H2, in the gas, and the atom that it replaces from solid Si, which needn't be in equilibrium with this compound.", "search": "One Si atom was replaced in each of 3 of its planes. At each site, PET-MAD relaxed 32 starts up to 1.5 Å off the site, and DFT the lowest one or two that stayed within 2.4 Å of it and left the other atoms on theirs. Any structure in which whole planes of the film had slid was set aside, even if lower, since these values are for the unfaulted film. The guest may be lower between the atoms, on top of the face, or where a neighbour has filled the site, none of which is sought here, and nor is any barrier.", "known_errors": ["Our check against measurements, mostly quoted ones, had only lone atoms in pure metals, with no halogen and only two on a lattice site. It added the interstitials' zero-point energies. For the deepest H's energy against the enthalpy of solution in the bulk, in 14 cases (H), rev-vdW-DF2 was off by a mean 0.11 eV (24% of their mean size), and by 21% in the changes between them, which met our mark. The first figure is 42% in RPBE, 52% in BEEF-vdW and 23% in r²SCAN+rVV10. For the face's state against the deepest, beside the enthalpy of segregation, in 15 cases (C, S, Si and H), rev-vdW-DF2 was off by a mean 0.29 eV (23% of their mean size), and by 56% in the changes between them, which missed our mark. The first figure is 25% in RPBE, 25% in BEEF-vdW and 30% in r²SCAN+rVV10. Those on a lattice site were off by 0.70 eV (50%) and 0.75 eV (79%), against measurements that we had marked beforehand as weak.", "In random samples, the differences between a case's states and tops moved by a mean 0.01 eV (1% of their mean size) and at most 0.10 eV, in 174 cases, with two more k-points each way in rev-vdW-DF2. Lone atoms' formation energies then moved by a mean 0.01 eV (1% of their mean size) and at most 0.14 eV, in 171 cases. The Bader charges' grid wasn't tested.", "Our DFT code, a second code with its own datasets, differed on the energies between states and tops by a mean 0.02 eV (1% of their mean size) and at most 0.14 eV, in 122 cases, and in r²SCAN+rVV10 by a mean 0.02 eV (1% of their mean size) and at most 0.15 eV, in 122 cases. It didn't repeat the formation energies.", "On lattice sites, a larger slab moved those differences in rev-vdW-DF2 by a mean 0.11 eV (13% of their mean size) and at most 0.53 eV, in 18 cases, and the formation energies by a mean 0.09 eV (5% of their mean size) and at most 0.59 eV, in 20 cases.", "Between the atoms, a larger slab moved those differences in rev-vdW-DF2 by a mean 0.08 eV (4% of their mean size) and at most 0.37 eV, in 9 cases, and the formation energies by a mean 0.05 eV (4% of their mean size) and at most 0.20 eV, in 9 cases.", "With three times the starts, on the same potential, 1 of 119 states and 1 of 15 tops were new or over 0.05 eV lower."], "sites": [{"site_under_the_outermost_atoms_Å": 0.4, "the_guest_lies": "beside or over the vacancy, rather than in it", "formation_energy_eV": {"rev-vdW-DF2": -1.42, "RPBE": -1.0, "BEEF-vdW": -1.36, "r²SCAN+rVV10": -1.48, "range": "0.48 eV, 37% of their mean size", "signs": "agree"}, "energy_over_that_at_5.4_Å_eV": {"rev-vdW-DF2": -2.71, "RPBE": -2.98, "BEEF-vdW": -3.02, "r²SCAN+rVV10": -2.95, "range": "0.31 eV, 11% of their mean size", "signs": "agree"}, "in_rev-vdW-DF2": {"move_off_the_site_Å": 1.85, "height_over_the_clean_face's_outermost_atoms_Å": 1.45, "nearest_neighbours_Å": {"Sc": [2.99, 2.99, 2.99, 2.99]}, "bader_charge_e": -0.83, "largest_move_of_a_film_atom_Å": 0.09, "it_and_its_neighbours_Å": "Br 0.00 0.00 1.45; Sc 1.90 -1.79 0.00; Sc 1.90 1.80 0.00; Sc -1.91 -1.79 0.00; Sc -1.91 1.80 0.00"}}, {"site_under_the_outermost_atoms_Å": 2.1, "the_guest_lies": "in the site", "formation_energy_eV": {"rev-vdW-DF2": 0.93, "RPBE": 1.63, "BEEF-vdW": 1.28, "r²SCAN+rVV10": 1.05, "range": "0.70 eV, 57% of their mean size", "signs": "agree"}, "energy_over_that_at_5.4_Å_eV": {"rev-vdW-DF2": -0.36, "RPBE": -0.35, "BEEF-vdW": -0.38, "r²SCAN+rVV10": -0.43, "range": "0.08 eV, 21% of their mean size", "signs": "agree"}, "in_rev-vdW-DF2": {"move_off_the_site_Å": 0.43, "height_over_the_clean_face's_outermost_atoms_Å": -2.5, "nearest_neighbours_Å": {"Sc": [2.53, 2.74, 2.74, 2.75, 2.75]}, "bader_charge_e": -0.96, "largest_move_of_a_film_atom_Å": 0.36, "it_and_its_neighbours_Å": "Br 0.00 0.00 -2.50; Sc 0.00 0.00 -5.03; Sc 2.00 -1.88 -2.60; Sc -2.00 -1.88 -2.59; Sc 2.00 1.88 -2.59; Sc -2.00 1.88 -2.59"}}, {"site_under_the_outermost_atoms_Å": 5.4, "the_guest_lies": "in the site", "formation_energy_eV": {"rev-vdW-DF2": 1.29, "RPBE": 1.98, "BEEF-vdW": 1.66, "r²SCAN+rVV10": 1.47, "range": "0.69 eV, 43% of their mean size", "signs": "agree"}, "in_rev-vdW-DF2": {"move_off_the_site_Å": 0.66, "height_over_the_clean_face's_outermost_atoms_Å": -4.72, "nearest_neighbours_Å": {"Sc": [2.5, 2.72, 2.72, 2.72, 2.72], "Si": [3.0, 3.0]}, "bader_charge_e": -0.95, "largest_move_of_a_film_atom_Å": 0.4, "it_and_its_neighbours_Å": "Br 0.00 0.00 -4.72; Sc 0.00 0.00 -2.23; Sc -1.98 1.86 -4.74; Sc -1.98 -1.86 -4.74; Sc 1.99 -1.86 -4.74; Sc 1.99 1.86 -4.74; Si 0.00 1.88 -7.06; Si 0.00 -1.88 -7.06"}}], "run_times": ["rev-vdW-DF2 single points on a crystal at several volumes in VASP, 2 runs (2 to 4 atoms): 395 to 665 s each on 16 vCPUs (AMD EPYC).", "RPBE single points on a crystal at several volumes in VASP, 2 runs (2 to 4 atoms): 23 to 237 s each on 16 vCPUs (AMD EPYC).", "BEEF-vdW single points on a crystal at several volumes in VASP, 2 runs (2 to 4 atoms): 395 to 801 s each on 16 vCPUs (AMD EPYC, Intel Xeon).", "r²SCAN+rVV10 single points on a crystal at several volumes in VASP, 2 runs (2 to 4 atoms): 367 to 716 s each on 16 vCPUs (AMD EPYC, Intel Xeon).", "a search with the learned potential PET-MAD, 4 runs (48 atoms): 32 to 49 s each on 16 vCPUs (AMD EPYC, Intel Xeon).", "rev-vdW-DF2 relaxation of a slab in VASP, with the learned potential PET-MAD choosing the steps, 7 runs (48 atoms): 479 to 785 s each on 16 vCPUs (AMD EPYC, Intel Xeon).", "rev-vdW-DF2 single point on a slab in VASP, with Bader's charges by critic2, 4 runs (48 atoms): 404 to 612 s each on 16 vCPUs (AMD EPYC, Intel Xeon).", "RPBE, BEEF-vdW and r²SCAN+rVV10 single points on a slab in VASP, 4 runs (48 atoms): 854 to 1,769 s each on 16 vCPUs (AMD EPYC, Intel Xeon).", "rev-vdW-DF2 test for spin in VASP, 4 runs (48 atoms): 1,052 to 7,702 s each on 16 vCPUs (AMD EPYC, Intel Xeon).", "rev-vdW-DF2 relaxation of a molecule, and its single points in four functionals, in VASP, 2 runs (2 atoms): 132 to 145 s each on 16 vCPUs (AMD EPYC)."]}